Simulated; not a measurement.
{"property": "energy of a planar fault", "host": "Pb", "host_structure": "fcc", "fault": "extrinsic stacking fault on (1 1 1)", "series": ["The extrinsic stacking fault on (1 1 1) in fcc crystals", "Planar faults in fcc Pb"], "definition": "The energy is the excess over the perfect crystal, for each unit of the fault's area.", "method": "r²SCAN, with plane waves and PAW, in a periodic cell of 10 atoms with no vacuum, and one fault in its 29 Å. The stacking defines the structure, so none was searched for. The atoms and the cell relaxed along the normal, keeping the threefold symmetry. The plane waves faded out smoothly about a cutoff of 330 eV, with Gaussian smearing of 0.2 eV, and energies are taken to zero width. The k-mesh was 31×31×4, shifted off Γ. The DFT code's search for lower electronic states ran on each final structure, and included magnetic ones. PBEsol, RPBE and LDA repeated it as single points on r²SCAN's structures, at 300, 300 and 300 eV. The structures were scaled by 0.988 for PBEsol, 1.022 for RPBE and 0.977 for LDA, which brings the pure host to that functional's own volume. There is no spin–orbit coupling, and no vibration or temperature. Neighbours are listed out to 4.31 Å, or to 1.22 times the nearest one's distance if that is more.", "known_errors": "Against measured intrinsic faults in eight fcc metals, three of them from compilations, the median error was 7% (11 mJ/m²) in r²SCAN, 9% in PBEsol and 21% in RPBE. Other stackings weren't checked, nor any hcp metal but Co. Cells half as long again moved 14 faults' energies by 1.2 mJ/m² (0.5%) on average, and at most by 9 (2.5%). A metal's expansion is an estimate, corrected by its leftover stress and a guessed stiffness, and can differ by 0.05 Å from its relaxed structure's.", "fault_energy_mJ_per_m2": {"r2SCAN": 56.9, "PBEsol": 48.7, "RPBE": 46.4, "LDA": 50.4}, "agreement": "The methods agree on the sign. They span 10.5, or 21% of their mean size.", "at_the_fault_r2SCAN": {"energy_for_each_cell_of_the_plane_meV": 38.4, "area_of_that_cell_ang2": 10.8, "expansion_along_the_normal_ang": 0.04, "before_relaxing_mJ_per_m2": 61.4, "layers_by_cubic_or_hexagonal_stacking": "cccchchccc", "nearest_inequivalent_atoms": [{"element": "Pb", "height_ang": -2.88, "stacking": "hexagonal", "neighbours_ang": "3 Pb at 3.527, 6 Pb at 3.532, 3 Pb at 3.567", "bader_charge_e": 0.0}, {"element": "Pb", "height_ang": 0.0, "stacking": "cubic", "neighbours_ang": "6 Pb at 3.527, 6 Pb at 3.532", "bader_charge_e": 0.0}]}, "perfect_crystal_r2SCAN": {"space_group": "Fm-3m (225)", "unstrained_cell_to_which_the_indices_refer": {"a_ang": 4.995, "b_ang": 4.995, "c_ang": 4.995, "alpha": 90.0, "beta": 90.0, "gamma": 90.0}, "bulk_modulus_at_fixed_shape_and_sites_GPa": 44, "atoms": [{"element": "Pb", "neighbours_ang": "12 Pb at 3.532", "bader_charge_e": 0.0}]}, "structure_r2SCAN": {"space_group": "P-3m1 (164)", "cell_ang": [[3.532, 0.0, 0.0], [1.766, 3.059, 0.0], [0.0, 0.0, 28.884]], "atoms_ang": ["Pb 0.000 0.000 -0.020", "Pb 3.532 2.039 2.866", "Pb 1.766 1.020 5.766", "Pb 0.000 0.000 8.617", "Pb 3.532 2.039 11.544", "Pb 0.000 0.000 14.422", "Pb 1.766 1.020 17.300", "Pb 0.000 0.000 20.227", "Pb 3.532 2.039 23.078", "Pb 1.766 1.020 25.978"]}, "run_times": ["r²SCAN relaxation of the perfect crystal, in the DFT code (1 atoms): 9 s on 8 vCPUs (AMD EPYC).", "r²SCAN relaxation of a fault, with single points of it and of the perfect crystal, in the DFT code (10 atoms): 276 s on 16 vCPUs (Intel Xeon 6975P-C).", "PBEsol search for the perfect crystal's volume, in the DFT code (1 atoms): 9 s on 8 vCPUs (Intel Xeon).", "PBEsol single points on r²SCAN's structures, in the DFT code (10 atoms): 91 s on 16 vCPUs (AMD EPYC 9755).", "RPBE search for the perfect crystal's volume, in the DFT code (1 atoms): 13 s on 8 vCPUs (Intel Xeon).", "RPBE single points on r²SCAN's structures, in the DFT code (10 atoms): 96 s on 16 vCPUs (Intel Xeon 6975P-C).", "LDA search for the perfect crystal's volume, in the DFT code (1 atoms): 8 s on 8 vCPUs (Intel Xeon).", "LDA single points on r²SCAN's structures, in the DFT code (10 atoms): 93 s on 16 vCPUs (Intel Xeon 6975P-C)."]}